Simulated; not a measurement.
{"formula": "Ba3SrPt8", "space_group": "R3m", "property": "relaxed structure and formation energy", "method": {"name": "r²SCAN", "program": "our DFT code", "known_error": "On alloys and other crystals with few anions or none in our tests, it missed measured formation enthalpies by 0.05 eV per atom and volumes by 1.5% on average. Its competing phases and elements may have used any of our builds. Put on one zero, their energies agreed within 0.13 meV per atom in nine of ten, but about one magnetic run in fifty ended in another state."}, "notes": ["A learned potential took the relaxation's first steps, and DFT finished it. No distortion of lower symmetry was looked for, except any that an order of spins or orbitals brings, so the crystal may be unstable against one.", "The values with spin–orbit coupling rest on a further run, with no atom moved. All the others leave it out. In our tests on six compounds, our DFT code and VASP differed by 0.01 eV per atom on average in the coupling's effect on the formation energy.", "The hull is built from a list of measured and predicted phases of these elements, in the same method. Most of those were relaxed by a learned potential and then loosely by DFT, which in a few left the potential's cell as it was.", "In our tests the cohesive energies of 22 transition metals missed by 0.4 eV per atom on average, and a compound carries its elements' errors in proportion.", "The states at the Fermi level are averaged over about 0.1 eV.", "A label such as Ba1 counts that element's sites, in the structure's order.", "The formation energy is relative to bcc Ba, fcc Sr (ferromagnetic in r²SCAN, unlike the real metal; the moments lower that metal by about 8 meV per Sr atom) and fcc Pt.", "Our list of phases has no other structure of this formula, so none was compared."], "structure": {"cell": {"a": 5.621, "c": 27.524}, "sites": [["Ba", "3a", 0, 0, 0], ["Ba", "3a", 0, 0, 0.1251], ["Ba", "3a", 0, 0, 0.5], ["Sr", "3a", 0, 0, 0.6249], ["Pt", "3a", 0, 0, 0.3122], ["Pt", "3a", 0, 0, 0.8127], ["Pt", "9b", 0.1661, 0.8339, 0.8972], ["Pt", "9b", 0.1676, 0.8324, 0.3944]], "relaxed_in": "r²SCAN", "before_relaxation": {"source": "a calculated one from the Alexandria database", "space_group": "R3m", "cell": {"a": 5.676, "c": 27.772}, "sites": [["Ba", "3a", 0, 0, 0], ["Ba", "3a", 0, 0, 0.1252], ["Ba", "3a", 0, 0, 0.5005], ["Sr", "3a", 0, 0, 0.6251], ["Pt", "3a", 0, 0, 0.3123], ["Pt", "3a", 0, 0, 0.8129], ["Pt", "9b", 0.1661, 0.8339, 0.8975], ["Pt", "9b", 0.1677, 0.8323, 0.3945]]}}, "values": {"formation_energy_eV_per_atom": -0.878, "energy_above_hull_meV_per_atom": 6, "cohesive_energy_eV_per_atom": 5.32, "band_gap_eV": 0.0, "states_at_fermi_level_per_eV_per_atom": 0.53, "unenhanced_sommerfeld_coefficient_mJ_per_K2_per_mol_of_atoms": 1.26, "density_g_per_cm3": 13.63, "volume_Å3_per_atom": 20.92, "magnetic_order": "none", "formation_energy_with_spin_orbit_eV_per_atom": -0.832, "band_gap_with_spin_orbit_eV": 0.0, "states_at_fermi_level_with_spin_orbit_per_eV_per_atom": 0.56, "dimensions_of_bonding": 3, "is_polar": true, "nearest_neighbours_Å": {"Pt–Pt": 2.77, "Ba–Pt": 3.26, "Sr–Pt": 3.26}, "neighbours": {"Ba1": "12 Pt (3 at 3.26, 6 at 3.28 and 3 at 3.30 Å), 3 Sr at 3.44 Å and 1 Ba at 3.44 Å", "Ba2": "12 Pt (3 at 3.30, 6 at 3.32 and 3 at 3.33 Å) and 4 Ba at 3.44 Å", "Ba3": "12 Pt (3 at 3.29, 6 at 3.32 and 3 at 3.33 Å), 1 Sr at 3.44 Å and 3 Ba at 3.44 Å", "Sr": "12 Pt (3 at 3.26, 6 at 3.27 and 3 at 3.29 Å) and 4 Ba at 3.44 Å", "Pt1": "6 Pt (3 at 2.77 and 3 at 2.79 Å), 3 Sr at 3.29 Å and 3 Ba at 3.30 Å [icosahedron]", "Pt2": "6 Pt (3 at 2.83 and 3 at 2.84 Å) and 6 Ba (3 at 3.29 and 3 at 3.30 Å) [icosahedron]", "Pt3": "6 Pt at 2.77 to 2.83 Å, 4 Ba (1 at 3.26, 2 at 3.32 and 1 at 3.33 Å) and 2 Sr at 3.27 Å [icosahedron]", "Pt4": "6 Pt (3 at 2.79, 2 at 2.83 and 1 at 2.84 Å), 1 Sr at 3.26 Å and 5 Ba (2 at 3.28, 2 at 3.32 and 1 at 3.33 Å) [icosahedron]"}, "lowest_mixture_of_other_formulas": [{"formula": "BaPt2", "space_group": "Fd-3m", "share_of_atoms": 0.75, "formation_energy_eV_per_atom": -0.863, "structure_is_from": "the Materials Project"}, {"formula": "SrPt2", "space_group": "Fd-3m", "share_of_atoms": 0.25, "formation_energy_eV_per_atom": -0.946, "structure_is_from": "the Materials Project"}], "energy_above_that_mixture_meV_per_atom": 6}, "notes_on_the_results": {"notes": ["The relaxed crystal is itself among the listed phases, one from Alexandria.", "No lower state came from starting with parallel spins."]}, "run_times": {"relaxation_and_ground_state": ["The learned potential PET-MAD, first guess at the structure, which DFT may not use (12 atoms): 13 s on 4 vCPUs (AMD EPYC).", "Our DFT code, r²SCAN single point, 5 runs (12 atoms): from 14 s (32 k-points, spin-polarised) to 37 s (196 k-points, spin-polarised, light settings) on 4 vCPUs (AMD EPYC), summing to 2.3 min.", "Our DFT code, r²SCAN relaxation (12 atoms, 196 k-points, 4 steps): 7 s on 16 vCPUs (AMD EPYC).", "Our DFT code, r²SCAN single point with band energies (12 atoms, 196 k-points, bands at 98 k-points): 22 s on 16 vCPUs (AMD EPYC).", "Our DFT code, r²SCAN single point with density of states (12 atoms, 108 k-points, 864-point k-mesh for the density of states): 18 s on 16 vCPUs (AMD EPYC).", "Our DFT code, r²SCAN+SOC single point with density of states (12 atoms, 108 k-points, 864-point k-mesh for the density of states): 59 s on 16 vCPUs (AMD EPYC).", "Together these used 38 vCPU-minutes."]}}